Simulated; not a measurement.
{"formula": "RbF", "space_group": "Fm-3m", "property": "sound speeds, the Debye temperature, and rough estimates of the thermal conductivity", "method": {"name": "Christoffel's equation for sound, starting from the crystal as relaxed in vdW-DF3-opt2", "program": "VASP 6.6.1", "run_in": "vdW-DF3-opt2", "by_quantity": ["Debye temperature, longitudinal speed of sound, transverse speed of sound: vdW-DF3-opt2, from the elastic constants"], "in_general": "The elastic constants, from strained cells in the ground state's own method, give the speeds and the Debye temperature. Cahill's model gives the conductivity of a glass, and Slack's formula a rough one for the crystal, with no scattering calculated and the anharmonicity guessed from Poisson's ratio. In our test on 51 measured crystals, with r²SCAN's elastic constants, Slack's was typically off by a factor of 2.6, either way. The ground state's own program gives the stresses. Our own scripts fit the elastic constants to them, and apply the published formulas."}, "values": {"longitudinal_sound_speed_of_a_polycrystal_in_km/s": 3.61, "shear_sound_speed_of_a_polycrystal_in_km/s": 1.97, "Debye_mean_of_the_sound_speeds_in_km/s": 2.13, "highest_sound_speed_in_any_direction_in_km/s": 4.17, "lowest_sound_speed_in_any_direction_in_km/s": 1.58, "acoustic_impedance_of_a_polycrystal_in_MRayl": 14.2, "Debye_temperature_from_the_elastic_constants_in_K": 226, "least_lattice_thermal_conductivity_at_300_K_by_Cahill's_model_in_W/(m_K)": 0.51, "lattice_thermal_conductivity_at_300_K_by_Slack's_formula_in_W/(m_K)": 3.8}, "structure": {"cell": {"a": 5.613}, "sites": [["Rb", "4a", 0, 0, 0], ["F", "4b", 0.5, 0.5, 0.5]], "relaxed_in": "vdW-DF3-opt2", "starting_structure": "a measured one from the Crystallography Open Database"}, "notes_on_the_results": {"notes": ["Sound, from the elastic constants by VASP's vdW-DF3-opt2: in a polycrystal 3.61 km/s lengthwise and 1.97 in shear, from a bulk modulus of 30.8 GPa, a shear modulus of 15.2 GPa and a density of 3.92 g/cm³. Its acoustic impedance is 14.2 MRayl.", "The three waves' speeds in km/s are 4.17, 1.58 and 1.58 along a. Over all directions they range from 1.58 to 4.17.", "Debye temperature: 226 K, from a mean speed of 2.13 km/s, which is over the single crystal's directions and weights the slowest waves most.", "Cahill's model gives 0.51 W/(m K) at 300 K for the conductivity that its lattice would have as a glass, which is roughly the least that it could have.", "Slack's formula gives 3.8 W/(m K) at 300 K, for 2 atoms in the primitive cell and a Grüneisen parameter of 1.70, which is only guessed from Poisson's ratio, 0.29. No scattering of phonons was calculated."]}, "run_times": {"this_calculation": ["The learned potential PET-OMat, finite-difference Hessian to precondition DFT's relaxation, 2 runs (2 atoms): 1 s each on 4 vCPUs (AMD EPYC).", "VASP, vdW-DF3-opt2 relaxation in a fixed cell for the elastic constants, 2 runs (2 atoms, 432 k-points, 1 step): 14 to 27 s each on 16 vCPUs (AMD EPYC).", "Together these used 11 vCPU-minutes."]}}